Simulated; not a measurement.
{"what": "One Ar atom of 75 eV hits bare amorphous InGaZnO₄, along the normal, as an ion from a plasma would", "aimed_at": "point 1 of an evenly scattered sequence", "series": "Other records change one of the energy, the projectile, the angle, the aim and the surface.", "method": "Born–Oppenheimer dynamics on r²SCAN forces from plane-wave PAW DFT in VASP, at a cutoff of 400 eV, with the PAW files O_GW_new, Zn_GW, In_d_GW, Ga_d_GW, H_GW and Ar_GW, the Γ point, Gaussian smearing of 0.08 eV and no dipole correction. Our script moved the atoms by velocity Verlet, with a varying time step. The slab was relaxed in r²SCAN, to forces of 0.04 eV/Å, and starts at rest, with no thermal or zero-point motion. The Ar arrives as a neutral atom with 75 eV far from the surface, and stands for an ion that has been neutralised on its way in. The atoms at the slab's back are on weak springs, with friction and a mass of at least 16 daltons, so that they take up the shock as a deep solid would. Atoms over 6.1 Å to the side of the first contact have a weaker friction, which takes up what would have spread sideways, unless the projectile has touched them or they're off their sites. Spin-polarised states are tried as atoms come loose. They're also tried every 70 steps while a bond is broken. From 58 fs on, up to 32 more trials come every four steps while a recoil of B, C, N, O, S, Se, Mo or W that has been torn from its bonds has no moment, or has come back with a high spin (when a lower one is tried), and up to 20 of them every ten steps while a bond is broken and there's no spin. A torn recoil counts as loose. If a trial's state is lower, and the atom or group that gains the moment is loose, that gets the difference back as motion, having been pulled back by too high a state. Otherwise the difference is lost. Whatever comes clear of the slab is taken out of the cell, and its energy is corrected for the rest of its way by calculating it and the slab apart. The run ends 60 fs after the last atom had 1 eV or was on its way out, or at a limit of time or steps. It goes on for up to 510 fs after the hardest collision while a halogen, or a projectile heavier than He, is driven in and most of the energy is potential, since it may then rebound. If a bond has changed, an atom other than H is over 2 Å from its place, or the slab has gained or lost an atom, it's then relaxed with its back held, which is a sudden quench. But this flight was stopped early, at 527 fs, and wasn't relaxed, so its greatest and closest values are those up to then. Any fall to another spin state that VASP made by itself, between trials, counts in the total's error.", "surface": "The slab was cut from a glass that the learned potential PET-MAD-S 1.6 quenched from the melt, and that r²SCAN+rVV10 relaxed to zero stress. Its lower part is held, and carries three split water molecules. That potential placed the water, and annealed the slab, and r²SCAN+rVV10 then chose among several forms. This is one patch of 1.2 nm² of one glass, whose sites differ from each other and from other patches'. For this impact it was repeated sideways, to 2 times the area. The cell is Ga₂₄In₂₄Zn₂₄O₁₀₂H₁₂, over 233 Å², and 11.4 Å thick. Here only 40 atoms count as its back, and the rest are free.", "known_errors": "This is one trajectory, and no yield or mean. The first collision changes smoothly with the aim and the energy, but what leaves and what damage stays can change wholly with a shift of a few tenths of an Å, as a real surface's vibrations would bring. The surface is undamaged, where one under a plasma is soon disordered. The electrons stay in their ground state, so an ion's neutralisation energy and any heating of the electrons are left out. Along the part of its path that lies no more than 1 Å outside the slab, Lindhard and Scharff's formula puts the projectile's loss to them at 2.9 eV (4% of its energy), which is only a rough guide for so slow an atom. The usual cells' sizes and frictions were tested with the learned potential NEP89 and a ZBL repulsion, on 780 impacts of Ar at 25 to 75 eV on 13 surfaces, against cells of about 800 to 1,500 atoms, which for the amorphous ones were wider but no deeper. The projectile's fate was the same in 97%, and the energy that it kept differed by a mean 0.4% of the impact's. Where either cell lost an atom off its top, both lost as many in about 70%. The counts of broken bonds differed by 28% of their mean. This sort of impact hasn't been checked against measurements.", "doubts": ["Some of these results are doubtful; see the notes after them."], "depths": "Depths count down from the host's top, which is the highest atom of its own elements in the slab at rest, outside any loose molecule, and are negative above that. Bonds are judged by distance.", "first_atoms_near_the_line_of_flight_in_r²SCAN": [{"atom": "O", "depth_Å": 2.03, "off_the_line_by_Å": 0.86, "bonded_to": "1 Ga, 1 In and 1 Zn", "its_shortest_bond_Å": 1.86, "Bader_charge_e": -1.24}, {"atom": "Zn", "depth_Å": 2.03, "off_the_line_by_Å": 1.02, "bonded_to": "3 O", "its_shortest_bond_Å": 1.87, "Bader_charge_e": 1.23}, {"atom": "In", "depth_Å": 3.81, "off_the_line_by_Å": 1.78, "bonded_to": "5 O", "its_shortest_bond_Å": 2.11, "Bader_charge_e": 1.9}, {"atom": "O", "depth_Å": 4.96, "off_the_line_by_Å": 1.19, "bonded_to": "2 Ga and 1 In", "its_shortest_bond_Å": 1.88, "Bader_charge_e": -1.3}], "outcome_in_r²SCAN": "The Ar hasn't left by the end, when it's 3.0 Å above the host's top, with 0.6 eV of kinetic energy. It's going up, with 0.5 eV along the normal. Nothing leaves within 527 fs. The computing time ran out before the impact was over, so the slab wasn't relaxed.", "the_trajectory_in_r²SCAN": {"fs": 527, "steps": 269, "the_projectile's_greatest_depth_Å": 2.93, "its_closest_approaches_Å": {"Ga": 1.93, "In": 2.27, "O": 1.34, "Zn": 1.34}, "falls_to_a_lower_electronic_state": ["0.13 eV at 92 fs", "0.03 eV at 218 fs", "0.28 eV at 274 fs"], "greatest_kinetic_energy_of_one_of_the_slab's_atoms_eV": {"O": {"in_the_trajectory": 26.84, "from_a_head-on_collision_of_two_free_atoms": 61.26}, "In": {"in_the_trajectory": 2.37, "from_a_head-on_collision_of_two_free_atoms": 57.45}, "Ga": {"in_the_trajectory": 5.64, "from_a_head-on_collision_of_two_free_atoms": 69.47}, "Zn": {"in_the_trajectory": 22.54, "from_a_head-on_collision_of_two_free_atoms": 70.63}}, "where_the_energy_is_at_the_end_eV": {"the_motion_of_all_that_left": 0.0, "the_motion_of_all_that_stayed": 17.38, "potential_energy": 21.04, "taken_up_by_friction": 35.18, "lost_in_changes_of_electronic_state": 0.44, "lost_by_the_total's_error": 0.96}, "some_steps": {"columns": ["fs", "the projectile's depth, Å", "its kinetic energy, eV", "its nearest atom, Å", "the slab's kinetic energy, eV", "the potential energy, eV"], "rows": [[0.7, -1.72, 75.04, "O 3.85", 0.0, -0.04], [4.1, -1.07, 75.05, "O 3.22", 0.0, -0.06], [7.5, -0.42, 74.77, "O 2.60", 0.0, 0.21], [10.9, 0.23, 71.99, "O 2.01", 0.05, 2.89], [14.6, 0.87, 56.46, "O 1.54", 1.4, 17.04], [18.1, 1.37, 28.6, "Zn 1.34", 12.18, 34.34], [20.4, 1.59, 20.63, "O 1.35", 26.26, 27.84], [28.2, 2.08, 8.9, "O 1.80", 47.05, 18.86], [121.3, 2.56, 0.33, "O 2.98", 30.97, 37.78], [241.5, 1.28, 0.64, "In 2.97", 22.12, 34.98], [382.0, -0.62, 0.58, "O 3.32", 17.79, 28.41], [493.8, -2.43, 0.58, "O 3.44", 16.17, 23.23]]}}, "the_hardest_collision": {"about": "The step with the greatest force on the projectile, before anything had left. Its potential energy counts from the slab at rest and the projectile far away, and is a single point in each method on r²SCAN's structures.", "fs": 18.1, "depth_Å": 1.37, "nearest_atom": "Zn", "distance_Å": 1.34, "r²SCAN_force_eV_per_Å": 84.8, "the_projectile's_kinetic_energy_eV": 28.6, "potential_energy_eV": {"r²SCAN": 34.34, "r²SCAN+rVV10": 34.12, "PBEsol": 32.75, "RPBE": 35.0}, "the_methods'_spread": "2.25 eV, which is 3% of the impact's energy"}, "starting_structure": {"about": "36 atoms at and beneath the first contact, relaxed in r²SCAN. All places are in Cartesian Å, with x and y from the aim, and z from the host's top. The line of flight crosses x = y = 0 at z = 1.94.", "cell": [[-10.511, 10.751, 0.0], [-11.147, -10.751, 0.0], [0.0, 0.0, 25.4]], "r²SCAN_gap_on_these_k-points_eV": 2.0, "atoms": ["O 2.21 2.76 0.00", "O -2.07 -4.00 -0.42", "O 0.96 -5.01 -0.95", "In 3.62 1.94 -1.18", "Ga 1.60 3.92 -1.21", "Ga -0.90 -5.07 -1.34", "O -0.29 3.81 -1.58", "Zn 2.17 -3.83 -1.62", "O 3.87 -3.15 -1.79", "Ga -2.45 -2.99 -1.89", "O 0.25 0.82 -2.03", "Zn -0.13 -1.01 -2.03", "O -2.01 -1.23 -2.21", "O 3.04 0.37 -2.40", "Ga -0.86 2.26 -2.41", "Zn 3.28 -1.47 -2.44", "O -2.61 1.77 -2.57", "Ga -4.47 2.13 -2.59", "O 1.21 -2.29 -2.61", "O 2.87 3.57 -2.60", "O -1.14 -4.04 -2.88", "O -3.70 -3.47 -3.20", "O -4.80 0.55 -3.59", "In -2.76 0.05 -3.80", "In 1.53 0.92 -3.81", "O -0.12 2.28 -4.15", "O 4.22 -1.61 -4.20", "Ga 0.74 -2.62 -4.41", "O 0.86 -0.82 -4.96", "Ga -0.46 3.87 -5.02", "O 3.18 1.38 -5.02", "O -0.65 -3.59 -5.27", "O -2.62 -1.07 -5.46", "O -2.69 1.69 -5.54", "O 0.76 1.30 -6.80", "Ga 1.06 -0.52 -6.82"]}, "notes_on_the_results": {"doubts": ["The run reached its limit of computing time at 527 fs, while an atom was still fast or loose or might rebound, so more might yet have happened."]}, "run_times": ["r²SCAN relaxation in VASP, 2 runs (186 atoms): 4,363 to 9,011 s each on 32 vCPUs (AMD EPYC).", "single points of a free atom or molecule in VASP, in several spin states (r²SCAN) (1 atoms): 32 s on 16 vCPUs (AMD EPYC).", "a leg of a r²SCAN trajectory in VASP, 25 runs (187 atoms): 7,246 to 17,003 s each on 32 vCPUs (AMD EPYC, Intel Xeon).", "single points in VASP (r²SCAN, r²SCAN+rVV10, PBEsol, RPBE), 2 runs (186 to 187 atoms): 1,738 to 2,561 s each on 32 vCPUs (AMD EPYC, Intel Xeon).", "single points of a free atom or molecule in VASP, in several spin states (r²SCAN, r²SCAN+rVV10, PBEsol, RPBE) (1 atoms): 54 s on 16 vCPUs (AMD EPYC).", "r²SCAN single point in VASP, with Bader's charges by critic2 (186 atoms): 1,355 s on 32 vCPUs (AMD EPYC)."]}